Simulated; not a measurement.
{"formula": "Tl3SbBr6", "space_group": "P2_1/c", "property": "Bader charges", "method": {"name": "r²SCAN+rVV10, with Bader's analysis of the density", "program": "our DFT code", "known_error": "In our tests on over 100 crystals, our DFT code's and VASP's mean charges of an element differed by 0.01 e in the median, and by about 0.3 e at most, in perchlorates, where our DFT code's match a calculation with all the electrons."}, "notes": ["A Bader charge is not an oxidation state: in a salt it's usually smaller, and in an alloy it also counts how the atoms share the space.", "Our own script averages the atoms' charges, and gives any maximum of the density on a bond between two like atoms of a non-metal or metalloid to those atoms.", "The values leave out spin–orbit coupling.", "The remaining notes are on the crystal's structure and ground state.", "Without spin–orbit coupling, the gap in r²SCAN+rVV10 of a halide of Tl or Pb is typically about 10% too narrow.", "With spin–orbit coupling a gap in r²SCAN+rVV10 is usually too narrow, so it needn't be nearer the real one than the gap without."], "caution": "The crystal's structure or ground state is in some doubt; see the notes after the results.", "structure": {"cell": {"a": 7.249, "b": 8.61, "c": 12.73, "beta": 120.52}, "sites": [["Tl", "2a", 0, 0, 0], ["Tl", "4e", 0.1929, 0.1013, 0.7493], ["Sb", "2d", 0.5, 0, 0.5], ["Br", "4e", 0.1245, 0.1585, 0.4498], ["Br", "4e", 0.2897, 0.7116, 0.428], ["Br", "4e", 0.4141, 0.0591, 0.2627]], "relaxed_in": "r²SCAN+rVV10", "starting_structure": "a calculated one from the Open Quantum Materials Database"}, "values": {"mean_charges_e": {"Tl": 0.7, "Sb": 1.43, "Br": -0.59}, "mean_basin_volumes_Å3": {"Tl": 31.6, "Sb": 20.3, "Br": 37.8}}, "ground_state": {"method": "r²SCAN+rVV10", "program": "our DFT code", "energy_above_hull_meV_per_atom": 19, "magnetic_order": "none"}, "notes_on_the_results": {"notes": ["The remaining notes are on the crystal's structure and ground state.", "Another structure of this formula, one built by analogy with a form of Tl₃BiCl₆, in space group P4_2/m, lies 18 meV per atom below the crystal."]}, "run_times": {"this_property": ["Our DFT code, r²SCAN+rVV10 single point with Bader charges (20 atoms, 60 k-points): 21 s on 16 vCPUs (Intel Xeon)."]}}